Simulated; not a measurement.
{"formula": "Ta3Sn", "space_group": "Pm-3n", "property": "Mössbauer parameters", "of": {"nucleus": "119Sn"}, "method": {"name": "r²SCAN", "program": "dft", "known_error": "In our tests its isomer shifts missed 27 measured ones by 0.12 mm/s on average, and its splittings were typically a quarter off, and too large for tin(II)."}, "notes": ["The parameters are for atoms at rest.", "The isomer shift is against CaSnO₃ or SnO₂, from the density at the nucleus by a straight line that is fitted to measured shifts. How well it ranks similar crystals hasn't been tested.", "The values leave out spin–orbit coupling."], "values": {"sites": {"Sn": {"isomer_shift_mm_per_s": 1.25, "quadrupole_splitting_mm_per_s": 0}}}, "structure": {"cell": {"a": 5.293}, "sites": [["Ta", "6c", 0.25, 0, 0.5], ["Sn", "2a", 0, 0, 0]], "relaxed_in": "r²SCAN", "starting_structure": "a measured one from the Crystallography Open Database"}, "ground_state": {"method": "r²SCAN", "program": "dft", "energy_above_hull_meV_per_atom": 0, "magnetic_order": "none"}, "notes_on_the_results": {"notes": ["By Löwdin's projections, Sn's valence shell holds 1.22 s and 3.13 p electrons. These counts move charge from anions to cations, so they compare only between sites with like neighbours, and to about 0.03 electron. In a few test crystals an s electron was worth about +3.6 mm/s of shift, and a p electron −0.4."]}, "run_times": {"this_property": ["r²SCAN single point with electric field gradients, 2 runs (8 atoms): 6 s (1,372 k-points) and 13 s (2,916 k-points) on 4 vCPUs (AMD EPYC).", "r²SCAN single point (8 atoms, 686 k-points): 6 s on 4 vCPUs (AMD EPYC).", "Together these used 1.7 vCPU-minutes."]}}